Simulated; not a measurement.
{"formula": "C20H10F2N2O2", "space_group": "P-1", "property": "point defect", "of": {"defect": "Cl on F's site"}, "method": {"name": "r²SCAN+rVV10 supercell at one k-point, searched from several starting structures in PBEsol, corrected for its size, and set against HSE06's band edges", "program": "VASP 6.6.1, with our DFT code for the band edges and the permittivity, and pydefect 0.10.1 for the correction"}, "notes": ["Charges from +2 to −2 were calculated, in a supercell of 108 atoms whose images lie 9.4 Å apart. There, at one mean-value k-point, away from Γ, VASP relaxed 14 defect structures with PBEsol, and then, with r²SCAN+rVV10, the best at each charge that the defect held. A relaxation stops, often at its first step in the second functional, once it is predicted to gain under 4 meV more in the first or 8 meV in the second, and that gain is counted. One that runs out of steps may have up to 50 meV left. The size correction (after Kumagai and Oba) uses a static permittivity of 2.7 to 4.6 by axis.", "An electron that might trap itself beside it wasn't sought. Only the nearest neighbours are listed, so longer bonds may be left out. HSE06 often makes so wide a gap too narrow, by a few tenths of an eV or, in the widest, by over 2 eV, so levels may lie further from one edge or both than is given, and one just inside the true gap may be missed. The edges' error also passes into the formation energies of charged states, and of those with a shallow or localised carrier.", "The remaining notes are on the crystal's structure and ground state.", "In a crystal of molecules, the gap in r²SCAN+rVV10 was typically 35 to 45% narrower than by G₀W₀ in our tests."], "caution": "Some of these results are doubtful; see the notes after them.", "structure": {"cell": {"a": 6.849, "b": 7.443, "c": 8.296, "alpha": 108.5, "beta": 93.32, "gamma": 111.17}, "sites": [["C", "2i", 0.0596, 0.1546, 0.4293], ["C", "2i", 0.1539, 0.9564, 0.5742], ["C", "2i", 0.2147, 0.1098, 0.5039], ["C", "2i", 0.2203, 0.8485, 0.0526], ["C", "2i", 0.2322, 0.9234, 0.9203], ["C", "2i", 0.2595, 0.5975, 0.1671], ["C", "2i", 0.262, 0.6718, 0.029], ["C", "2i", 0.2844, 0.8288, 0.7645], ["C", "2i", 0.3116, 0.5728, 0.873], ["C", "2i", 0.3233, 0.6523, 0.7423], ["H", "2i", 0.106, 0.2756, 0.3756], ["H", "2i", 0.1834, 0.9278, 0.1728], ["H", "2i", 0.3405, 0.4346, 0.8548], ["H", "2i", 0.3829, 0.1936, 0.5095], ["H", "2i", 0.3623, 0.5795, 0.6207], ["O", "2i", 0.316, 0.9148, 0.6409], ["N", "2i", 0.263, 0.5391, 0.2805], ["F", "2i", 0.2003, 0.0967, 0.9431]], "relaxed_in": "r²SCAN+rVV10", "starting_structure": "a measured one from the Crystallography Open Database"}, "values": {"host_band_gap_eV": 3.75, "stable_charges": [0], "transition_levels": [], "formation_energy_with_fermi_level_at_valence_band_top_eV": {"0": 0.25}, "formation_energy_with_fermi_level_in_mid_gap_eV": 0.25, "growth_for_these_energies": {"chemical_potentials_from_elements_at_0_K_eV": {"Cl": -1.65, "F": -3.19}, "in_equilibrium_with": ["the phases into which the crystal would decompose, in its place", "elemental C", "solid H₂O from the Materials Project", "solid NH₄HF₂ from the Materials Project", "solid NH₄HCO₃ from the Materials Project", "solid NH₄F from our own calculations", "solid NH₄Cl from the Materials Project"]}}, "ground_state": {"method": "r²SCAN+rVV10", "program": "our DFT code", "energy_above_hull_meV_per_atom": 369, "magnetic_order": "none"}, "notes_on_the_results": {"notes": ["Aligned by the mean electrostatic potential, HSE06's valence-band top lies 0.42 eV below r²SCAN+rVV10's, and its conduction-band bottom 0.39 eV above r²SCAN+rVV10's, whose gap is 2.95 eV with the supercell's settings. Unless it is said below, a deep level stays put while those edges move, so its depth changes by that edge's shift.", "The defect is neutral at every Fermi level, with no level in the gap.", "At a charge of 0, it has 1 C at 1.71 Å, where F had 1 C at 1.34 Å, and lies 0.3 Å off the site.", "By these energies the crystal can't form from F₂, H₂, N₂ and O₂ at 1000 K and 1 bar (−1.09 eV for F, −0.71 eV for H, −1.03 eV for N and −1.10 eV for O), so, of the growths that its competing phases allow, the one that needs the least of those gases is taken, whether or not it is the best. These energies put the crystal 369 meV per atom above its competing phases of other formulas, so it is taken as level with them, which narrows the chemical potentials' range or fixes them.", "No growth is in equilibrium with so unstable a crystal. Its own atoms' chemical potentials are on average 0.37 eV higher than those that are used, and one element's may be many times that, which would shift the formation energies, but not the levels. The supercell's shape and volume were held, and the strain around this Cl reaches its images, so the formation energies may be too high or too low.", "The remaining notes are on the crystal's structure and ground state.", "Its volume ends 7% smaller than in the measured structure from which it began. The calculation leaves out thermal and zero-point expansion."], "on_the_method": {"known_error": "This sort of defect wasn't checked systematically, but donors' levels deeper than 0.1 eV were 0.4 eV from measured ones on average, and anion vacancies' 0.6 eV; formation energies were 0.5 eV off for Schottky and Frenkel pairs, nearly all in halides, and a like calculation of neutral oxygen vacancies was 0.8 eV off."}}, "run_times": {"this_property": ["Our DFT code, r²SCAN single point, 2 runs (36 atoms): 6 s (36 k-points) and 13 s (120 k-points) on 16 vCPUs (AMD EPYC).", "Our DFT code, r²SCAN single point with band energies, 4 runs (36 atoms): from 9 s (60 k-points, bands at 4 k-points) to 16 s (36 k-points, bands at 106 k-points) on 16 vCPUs, summing to 53 s.", "Our DFT code, HSE06 single point with band energies (36 atoms, 36 k-points, bands at 7 k-points): 2.0 min on 32 vCPUs (Intel Xeon).", "Our DFT code, r²SCAN DFPT Γ-point phonons, permittivity and Born charges with their ground state (36 atoms, 36 k-points, further k-points of its own for the field's response): 62 s on 16 vCPUs (Intel Xeon).", "pydefect, finite-size charge corrections, 11 runs: 2 to 3 s each on 4 vCPUs (AMD EPYC), summing to 23 s.", "Its runs, timed or not, include those on the perfect crystal, and any on an element, but not those behind its hull of competing phases."]}}